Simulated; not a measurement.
{"material": "amorphous Ge₂₇Se₅₀S₂₃", "family": "selector and phase-change alloys", "design": {"base": "Se", "second": "S", "second_percent": 23, "third": "Ge", "third_percent": 27, "fourth": null, "fourth_percent": 0}, "nominal_atomic_percent": {"Ge": 27.0, "S": 23.0, "Se": 50.0}, "method": "One cell of this glass, which learned potentials quenched from the melt and DFT then relaxed. One cell's values scatter about the glass's. The melts were cooled under a load, which was chosen to bring six trial glasses near their measured densities. So fast a quench leaves more disorder than a real glass has, and the composition may really crystallise or unmix. VASP then calculated the cells in r²SCAN+rVV10 at one k-point, without spin. A cell counts as relaxed if no force is over 0.15 eV/Å. A learned potential proposes how the ions follow a strain or a field, and directions in which it slides are pinned. That can leave one cell's modulus a fifth too high. The moduli are Voigt's averages, an upper bound. Neighbours are counted within 0.4 Å of the sum of their covalent radii but not across four-membered rings, and their means are over the atoms. The mean bond length averages each kind of bond's median. The formation energy is from the elements' crystals and molecules, whose runs had their own cutoff and k-meshes, with no correction. The electrons' responses are plain r²SCAN's. The spectrum is of independent electrons on a finer mesh, with the empty bands raised by HSE06's shift. Tauc's line is fitted where α is 100,000 to 400,000 per cm. The index is at 1550 nm, from that spectrum alone. The index leaves out the defects' absorption, below the Tauc gap or under 0.25 eV in r²SCAN. A nearly gapless cell's index can be a fifth from the others'.", "check_against_measurements": {"summary": "Against measurements on chalcogenide films and glasses, this method's mean error, and its root-mean-square error in a change, were: density 3% low and 4% (32 cases, and 1 with no value); Young's modulus 14% low and 20% (32 cases); index 7% high and 11% (18 cases); dielectric constant κ 4% high and 24% (8 cases, and 2 with no value); Tauc gap 22% low and 29% (27 cases). Over amorphous materials of all sorts, they were 1% high and 2% for 50 bond lengths, and 1% high and 13% for 53 coordination numbers. Between like materials the Tauc gap did no better than predicting no change. There were too few cases to judge dielectric constant κ. No formation energy or thermal conductivity was compared.", "properties": {"density": {"bar": "met", "least_change_taken_as_resolved": "10%"}, "Young's modulus": {"bar": "missed, with an error in a change of 20%, against a bar of 13% and 44% for predicting no change", "least_change_taken_as_resolved": "22%"}, "refractive index": {"bar": "missed, with an error in a change of 11%, against a bar of 3.5% and 22% for predicting no change", "least_change_taken_as_resolved": "13%"}, "mean bond length": {"bar": "missed, with an error in a change of 2.7% among films, against a bar of 2% and 22% for predicting no change", "least_change_taken_as_resolved": "4%"}, "mean coordination number": {"bar": "missed, with an error in a change of 13% (15% among films), against a bar of 10% and 69% for predicting no change", "least_change_taken_as_resolved": "17%"}}, "failed": {"Tauc gap, between like materials": "an error in a change of 29%, against a bar of 9% and 24% for predicting no change"}}, "atoms_in_the_cell": {"Ge": 27, "S": 23, "Se": 50}, "density_g_per_cm3": 3.714, "youngs_modulus_gpa": 10.603, "mean_coordination": 2.54, "mean_bond_length_angstrom": 2.324, "formation_energy_ev_per_atom": -0.188, "static_dielectric_constant": 6.793, "refractive_index": 2.297, "tauc_gap_ev": 1.964, "bulk_modulus_gpa": 10.023, "shear_modulus_gpa": 4.005, "electronic_dielectric_constant": 5.268, "hse06_gap_between_levels_at_gamma_ev": 2.242, "failures": [], "structure_from_the_learned_potential": {"cubic_cell_side_angstrom": 14.375, "positions_angstrom": {"Ge": [[2.084, 9.676, 6.194], [1.387, 5.886, 13.114], [10.623, 9.281, 2.906], [5.667, 1.231, 7.016], [0.531, 12.6, 6.873], [4.087, 4.269, 7.852], [8.523, 3.172, 3.407], [9.318, 5.991, 9.871], [6.483, 0.431, 4.258], [12.358, 14.096, 6.778], [13.189, 11.058, 1.578], [10.379, 2.383, 6.347], [2.513, 6.398, 5.549], [4.584, 6.872, 0.062], [6.023, 11.504, 2.544], [8.597, 8.734, 7.965], [0.66, 14.239, 1.624], [4.768, 14.091, 10.177], [8.263, 9.33, 4.611], [1.954, 4.898, 2.127], [10.336, 2.848, 0.534], [10.58, 10.525, 9.998], [2.505, 13.658, 13.706], [10.079, 5.307, 12.659], [7.677, 12.949, 12.267], [7.384, 4.811, 0.473], [1.897, 4.572, 10.531]], "S": [[2.264, 12.669, 1.327], [5.078, 2.022, 5.005], [12.321, 3.549, 6.471], [3.639, 5.592, 9.583], [10.178, 10.469, 4.754], [8.113, 1.048, 2.86], [12.383, 7.926, 3.036], [7.781, 10.821, 7.96], [4.518, 5.498, 6.052], [2.667, 2.774, 1.807], [5.621, 5.133, 13.503], [8.014, 7.704, 6.099], [2.368, 3.942, 12.614], [10.528, 3.702, 2.576], [1.853, 11.719, 5.32], [8.649, 3.572, 5.589], [1.302, 12.604, 8.971], [11.642, 3.99, 13.501], [0.11, 0.359, 6.398], [10.11, 5.535, 7.844], [2.418, 12.109, 12.083], [8.666, 8.262, 2.698], [8.732, 4.293, 11.178]], "Se": [[10.07, 12.823, 12.381], [11.11, 6.836, 11.188], [0.188, 5.716, 0.75], [12.079, 4.6, 8.382], [10.965, 10.598, 0.985], [4.863, 13.509, 3.112], [1.076, 6.751, 7.429], [4.407, 11.932, 11.191], [13.15, 9.662, 12.482], [7.483, 14.257, 6.339], [4.343, 0.753, 13.424], [9.41, 12.162, 8.705], [0.2, 6.151, 11.073], [0.182, 10.731, 13.985], [4.507, 10.258, 1.146], [4.041, 14.138, 7.925], [14.34, 8.569, 6.463], [7.208, 10.69, 11.665], [13.803, 9.583, 3.388], [9.353, 9.789, 11.951], [2.914, 7.693, 13.011], [1.189, 2.651, 9.294], [12.691, 11.759, 6.819], [6.081, 8.685, 0.302], [3.404, 1.28, 11.328], [12.756, 11.238, 10.703], [7.456, 7.372, 9.556], [8.125, 2.712, 14.067], [3.27, 9.753, 8.25], [6.03, 3.055, 8.491], [2.093, 3.156, 7.198], [11.263, 0.705, 0.466], [1.297, 1.619, 3.122], [10.85, 0.632, 12.497], [7.057, 0.21, 10.618], [13.244, 13.173, 2.7], [6.802, 4.679, 2.775], [10.916, 8.816, 8.376], [0.459, 0.489, 13.73], [11.728, 0.515, 8.967], [10.912, 0.46, 5.075], [6.757, 13.556, 0.001], [8.005, 12.032, 1.347], [3.189, 8.438, 4.543], [1.337, 10.432, 9.373], [3.889, 6.258, 2.237], [6.338, 10.658, 4.729], [8.981, 6.515, 14.369], [0.999, 5.048, 4.284], [9.74, 1.677, 8.522]]}}, "structure_relaxed_by_dft": {"cubic_cell_side_angstrom": 14.377, "positions_angstrom": {"Ge": [[2.094, 9.65, 6.3], [1.353, 5.898, 13.156], [10.626, 9.212, 2.883], [5.68, 1.234, 7.007], [0.543, 12.593, 7.03], [4.123, 4.271, 7.912], [8.519, 3.166, 3.368], [9.207, 6.034, 9.83], [6.476, 0.432, 4.223], [12.37, 14.144, 6.872], [13.188, 11.013, 1.518], [10.356, 2.398, 6.346], [2.484, 6.369, 5.588], [4.581, 6.9, 0.074], [5.995, 11.543, 2.434], [8.524, 8.78, 7.937], [0.591, 14.244, 1.58], [4.852, 14.114, 10.244], [8.2, 9.298, 4.541], [1.926, 4.922, 2.139], [10.318, 2.843, 0.486], [10.576, 10.429, 9.977], [2.547, 13.657, 13.731], [10.065, 5.299, 12.593], [7.808, 12.925, 12.26], [7.394, 4.833, 0.437], [1.911, 4.557, 10.583]], "S": [[2.214, 12.673, 1.356], [5.055, 2.006, 4.992], [12.234, 3.665, 6.454], [3.722, 5.537, 9.703], [10.112, 10.454, 4.691], [8.117, 1.038, 2.82], [12.435, 7.925, 3.109], [7.805, 10.893, 7.826], [4.515, 5.511, 6.097], [2.609, 2.785, 1.798], [5.644, 5.198, 13.464], [7.811, 7.758, 6.11], [2.322, 3.933, 12.694], [10.516, 3.725, 2.521], [1.86, 11.717, 5.46], [8.624, 3.573, 5.545], [1.373, 12.576, 9.114], [11.623, 3.947, 13.414], [0.146, 0.357, 6.531], [9.939, 5.537, 7.795], [2.52, 12.093, 12.112], [8.689, 8.123, 2.704], [8.617, 4.349, 11.159]], "Se": [[10.213, 12.823, 12.267], [11.103, 6.789, 11.08], [0.155, 5.801, 0.802], [11.931, 4.681, 8.386], [10.991, 10.447, 0.894], [4.845, 13.544, 3.046], [1.056, 6.687, 7.472], [4.525, 11.95, 11.248], [13.207, 9.536, 12.429], [7.481, 14.239, 6.302], [4.362, 0.789, 13.507], [9.358, 12.152, 8.843], [0.191, 6.144, 11.099], [0.16, 10.761, 13.904], [4.508, 10.387, 0.936], [4.083, 14.155, 7.987], [14.346, 8.579, 6.618], [7.28, 10.675, 11.695], [13.793, 9.637, 3.404], [9.407, 9.71, 11.958], [2.896, 7.704, 13.028], [1.18, 2.666, 9.329], [12.684, 11.782, 7.038], [6.08, 8.727, 0.271], [3.484, 1.308, 11.383], [12.825, 11.005, 10.583], [7.373, 7.482, 9.578], [8.104, 2.729, 14.002], [3.377, 9.704, 8.301], [6.099, 3.059, 8.488], [2.126, 3.189, 7.251], [11.26, 0.701, 0.429], [1.199, 1.644, 3.075], [10.896, 0.666, 12.448], [7.141, 0.247, 10.682], [13.182, 13.144, 2.65], [6.77, 4.644, 2.722], [10.855, 8.774, 8.291], [0.484, 0.481, 13.673], [11.817, 0.783, 8.976], [10.957, 0.457, 5.104], [7.02, 13.636, 0.014], [8.076, 12.039, 1.397], [3.115, 8.417, 4.573], [1.455, 10.391, 9.45], [3.88, 6.261, 2.246], [6.225, 10.561, 4.574], [9.033, 6.51, 14.35], [0.98, 5.027, 4.297], [9.697, 1.651, 8.499]]}}, "run_times": ["melt and quench on a learned NEP in LAMMPS, and an anneal on PET-MAD-S 1.6, 6 runs (100 atoms): 757 to 794 s each on 4 vCPUs (Intel Xeon).", "r²SCAN+rVV10 relaxation in VASP, 6 runs (100 atoms): 533 to 3,164 s each on 16 vCPUs (AMD EPYC, Intel Xeon).", "r²SCAN response to a field in VASP, 4 runs (100 atoms): 1,099 to 3,810 s each on 16 vCPUs (AMD EPYC, Intel Xeon).", "r²SCAN+rVV10 force constants in VASP, 4 runs (100 atoms): 604 to 1,057 s each on 16 vCPUs (AMD EPYC, Intel Xeon).", "r²SCAN+rVV10 elastic constants in VASP, 6 runs (100 atoms): 1,010 to 2,353 s each on 16 vCPUs (AMD EPYC, Intel Xeon).", "HSE06 levels in VASP, 4 runs (100 atoms): 175 to 291 s each on 16 vCPUs (AMD EPYC, Intel Xeon).", "r²SCAN optical spectrum in VASP, 4 runs (100 atoms): 605 to 1,133 s each on 16 vCPUs (AMD EPYC, Intel Xeon)."]}